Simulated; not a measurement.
{"formula": "RbGd2AgS4", "space_group": "Cmcm", "property": "refractive index and optical absorption", "method": {"name": "r²SCAN+rVV10 by independent particles, moved to HSE06's gap, without excitons, local fields, phonons or spin–orbit coupling", "program": "dft", "known_error": "We have no test on magnets, and in our tests on 54 other crystals with direct gaps over 1.2 eV, it missed the refractive index measured below the gap by 3% on average."}, "notes": ["In a magnet one shift for all transitions is crude, and those within an ion's own shell, which colour many such crystals, are missing. r²SCAN+rVV10 misplaces the f levels of Gd, so the transitions from or to them are unreliable.", "The onsets share the error of HSE06's gap. In our tests on 80 compounds of Cu or Ag, HSE06 missed the measured gap by 0.35 eV on average, and was usually too narrow.", "Coordinates of k are in the reciprocal axes of the conventional cell.", "The remaining notes are on the crystal's structure and ground state.", "The gap in r²SCAN+rVV10 is typically 20 to 30% too narrow, by our tests.", "r²SCAN+rVV10 can choose the wrong magnetic order, or give one to a crystal that really has none."], "structure": {"cell": {"a": 4.083, "b": 13.677, "c": 14.185}, "sites": [["Rb", "4c", 0, 0.1149, 0.25], ["Ag", "4c", 0, 0.8352, 0.25], ["Gd", "8f", 0, 0.368, 0.0642], ["S", "4a", 0, 0, 0], ["S", "4c", 0, 0.4387, 0.25], ["S", "8f", 0, 0.2627, 0.6018]], "relaxed_in": "r²SCAN+rVV10", "starting_structure": "a calculated one, made by putting other elements into a structure from the Materials Project or the Crystallography Open Database and relaxing it with the learned potential PET-OMat"}, "values": {"refractive_index_at_long_wavelengths": 2.38, "electronic_permittivity": 5.67, "refractive_index_at_589_nm": 2.54, "refractive_index_at_589_nm_by_polarisation": {"along a": 2.56, "along b": 2.47, "along c": 2.58}, "birefringence_at_long_wavelengths": 0.086, "birefringence_at_589_nm": 0.111, "abbe_number": null, "onset_of_direct_absorption_at_1_per_μm_eV": 2.57, "onset_above_band_gap_eV": 0.33, "onset_of_direct_absorption_at_10_per_μm_eV": 3.43, "direct_absorption_at_589_nm_per_μm": 0, "efficiency_of_an_ideal_solar_cell_0.5_μm_thick_by_direct_absorption_percent": 8.5}, "ground_state": {"method": "r²SCAN+rVV10", "program": "dft", "energy_above_hull_meV_per_atom": 13, "magnetic_order": "antiferromagnetic"}, "notes_on_the_results": {"notes": ["Every transition is moved up by 0.62 eV, which makes the least direct gap 2.36 eV, as in HSE06. The band gap in HSE06 is 2.24 eV, and without phonons nothing is absorbed between the two.", "The transition across r²SCAN+rVV10's least direct gap, at the zone-boundary point k = (0, 1, 0), is forbidden or nearly so: its Kane energy 2|p|²/m is under 0.01 eV. The first transition at that point whose mean Kane energy is 1 eV or more lies 1.11 eV higher.", "The polarisations' onsets lie close together: their spread, from where one reaches 1 per μm to where all do, is 0.03 eV.", "Up to 9 eV, the mean ε₂, smoothed by 0.1 eV, has peaks of 8.1 at 4.5 eV and 6.3 at 6.9 eV.", "The mean index rises by 0.1632 from 656 to 486 nm, for an Abbe number of 9.4, which doesn't count, since the crystal absorbs at or near those wavelengths.", "Sunlight (AM1.5G) offers 9.9 mA/cm² above the band gap of 2.24 eV, of which a film 500 nm thick on a mirror, with no reflection at its front, absorbs 4.8 by direct transitions. With only the radiative loss of a perfect absorber with that gap, a film's efficiency would be 8.5%."]}, "run_times": {"this_property": ["HSE06 single point with band energies (16 atoms, 24 k-points, bands at 2 k-points, spin-polarised): 2.1 min on 16 vCPUs (Intel Xeon).", "r²SCAN+rVV10 single point with independent-particle optics (16 atoms, 96 k-points, 209 bands, k·p interpolation between the k-points, spin-polarised): 2.4 min on 16 vCPUs (Intel Xeon).", "r²SCAN+rVV10 single point with independent-particle optics (16 atoms, 96 k-points, 1 k-point for the optics, 76 empty bands, spin-polarised): 2.5 min on 16 vCPUs (Intel Xeon).", "Together these used 1.9 vCPU-hours."]}}